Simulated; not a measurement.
{"material": "amorphous SiO₂/largely crystalline HfO₂ with an oxide layer of 75% Mg and 25% Ba", "family": "dipole layers between amorphous silica and largely crystalline hafnia", "design": {"dopant": "Mg", "codopant": "Ba", "share": 25}, "added_cations_1e14_per_cm2": {"Ba": 1.81, "Mg": 5.44}, "method": "Learned potentials made this structure. NEP89 quenched the two films, and PET-MAD relaxed them, and then, with every mass set to 25 u, melted the middle of the stack at 5000 K, held it at 3200 K for 4.5 ps, cooled it to 1400 K in 9 ps and then to 100 K, and relaxed it. r²SCAN at 500 eV (PAW, Γ point, dipole correction) then relaxed it for up to 12 steps, towards 0.12 eV/Å. Atoms tagged 0 stayed where the potentials put them, and those tagged 2 moved as one body. The undoped stacks' and crystalline oxides' values were calculated beforehand in the DFT code, with the same PAW files. A threshold shift is the vacuum step of a blank, which is the same stack with a layer of HfO₂, less this stack's.", "check_against_measurements": "This method missed its check: for six elements, differences between mean shifts were 0.32 V off, where 0.25 was allowed and predicting no change gives 0.44. That supports a large change's direction, and not its size. The other quantities are unchecked. No measured shift was compared for Ba.", "limits": "There is no silicon channel, gate metal or fixed charge, and the layer was put at the interface by hand. The potentials have no explicit long-range electrostatics. PET-MAD's energies favour large dipoles more than r²SCAN's do, so it probably exaggerates differences between layers. The slab's free faces can set its gap. The melt's height is fixed by an assumed volume for each oxide, which the added thickness mostly repeats.", "note": "This is one small glass. Its step scatters from glass to glass by 0.6 to 1.2 V, depending on the layer, so only the mean of many is a prediction. A state's shares are as the DFT code divides it among the atoms, and another division would give other shares.", "zero_of_the_shifts": "The blank only adds HfO₂ to HfO₂, which should shift nothing, yet its vacuum step lies 0.26 ± 0.05 V from that of the stack with no layer, for an unknown cause. So the zero of these shifts is unsure by about that much, and those from the blank were mostly more negative than the measured ones.", "threshold_shift_of_all_cells_V": {"mean": -0.705, "standard_error": 0.079, "cells": 128, "mean_from_the_stack_with_no_layer": -0.441}, "r2SCAN": {"vacuum_step_hafnia_less_silica_eV": -0.433, "slab_gap_eV": 3.645, "highest_filled_state_shares": {"O": 0.95, "Si": 0.0, "Hf": 0.04, "Ba": 0.0, "Mg": 0.0}, "lowest_empty_state_shares": {"O": 0.56, "Si": 0.38, "Hf": 0.0, "Ba": 0.02, "Mg": 0.03}, "threshold_shift_V": -1.212, "largest_force_left_eV_per_angstrom": 0.088, "dopants": {"Ba": {"effective_coordination_number": 5.8, "oxygen_bond_angstrom": 2.774, "share_of_its_oxygens_on_Si": 0.46, "share_of_its_oxygens_on_Hf": 0.62}, "Mg": {"effective_coordination_number": 4.11, "oxygen_bond_angstrom": 2.014, "share_of_its_oxygens_on_Si": 0.45, "share_of_its_oxygens_on_Hf": 0.6}}, "Si_O_Si_bridges": 42, "oxygens_on_one_Si": 11, "O_O_bonds": 0}, "structure_from_the_learned_potentials": {"cell_angstrom": [10.5, 10.5, 28.0], "elements": "O O O O O O Si Si Si O O O Si O Si Si Si Si O O O O O Si O O O Si O O Si O O O Si O O O Si O O Si O O O O O Si Si O Si O O O O O Si O O Si O Si O Si Si Si O O Si O O O O Hf Hf O Hf Hf O O Hf O O O Hf O O O O O O O Hf O Hf O O O O O Hf Hf O O O Hf Hf Hf O Hf O Hf O O O Hf O Hf O O O O O Hf O O O O O Hf O O Hf O Hf O O O Hf O O Hf Hf O O Ba Mg Mg Mg Mg O O Ba O O O Mg Mg O O", "tags": "1100110000001101000110000111010110110110110000010000101110000101010101111222211212222121212221212122212221121111211212122121111222121111111122121111111111111111", "positions_angstrom": [[7.426, 6.647, 11.397], [3.097, 5.561, 10.5], [2.245, 6.961, 5.883], [9.739, 0.756, 5.096], [10.032, 1.238, 10.236], [7.821, 10.21, 9.491], [4.377, 3.445, 6.664], [8.325, 4.834, 6.445], [2.793, 5.748, 6.811], [3.972, 4.904, 6.032], [1.731, 2.239, 8.735], [9.006, 8.667, 5.424], [4.466, 9.172, 11.334], [5.359, 8.645, 12.551], [6.05, 4.673, 8.673], [9.298, 10.25, 10.308], [5.438, 9.182, 6.501], [8.047, 7.608, 6.221], [8.058, 1.578, 6.867], [0.447, 3.632, 10.417], [3.991, 7.97, 10.326], [2.16, 9.079, 7.634], [0.265, 2.458, 6.673], [9.608, 6.411, 8.456], [4.755, 3.789, 8.225], [6.882, 4.263, 10.058], [3.345, 5.521, 13.191], [2.489, 0.655, 12.474], [3.973, 8.956, 5.825], [8.856, 4.444, 11.879], [6.451, 1.424, 6.745], [0.077, 9.369, 9.712], [3.883, 1.133, 13.202], [10.213, 9.863, 7.304], [10.163, 4.865, 11.055], [0.866, 5.465, 12.07], [1.187, 9.284, 5.226], [5.512, 6.106, 9.231], [5.201, 1.119, 14.182], [9.506, 5.06, 7.557], [9.732, 5.981, 9.993], [2.446, 5.513, 11.934], [5.422, 9.258, 8.144], [1.712, 4.614, 7.283], [3.032, 2.526, 6.551], [6.487, 8.022, 6.094], [5.645, 2.652, 6.033], [4.03, 6.59, 9.546], [9.346, 2.083, 6.007], [3.34, 6.514, 8.124], [2.411, 8.58, 6.098], [6.914, 4.845, 7.292], [9.087, 10.02, 15.336], [8.411, 7.38, 7.83], [2.04, 1.676, 11.254], [8.986, 9.699, 11.809], [0.921, 2.105, 10.152], [0.404, 7.352, 8.227], [8.251, 6.157, 5.508], [1.647, 2.975, 7.305], [6.047, 0.08, 5.941], [3.498, 2.814, 15.879], [5.942, 1.275, 8.278], [7.309, 5.069, 11.5], [10.173, 9.781, 5.683], [6.195, 10.371, 9.12], [8.738, 3.546, 5.523], [5.334, 10.278, 10.485], [0.667, 8.96, 8.247], [6.676, 0.931, 13.657], [1.231, 0.508, 13.443], [6.478, 4.718, 12.856], [3.523, 9.413, 17.28], [1.885, 4.465, 21.371], [8.882, 4.459, 21.377], [0.133, 0.323, 21.08], [0.138, 7.048, 22.472], [7.113, 8.038, 18.746], [5.284, 1.655, 18.807], [7.136, 5.574, 21.092], [8.922, 0.183, 17.417], [7.136, 0.325, 21.086], [5.387, 5.905, 22.904], [0.117, 3.045, 20.888], [3.634, 1.795, 22.472], [8.867, 6.895, 19.038], [1.883, 0.655, 22.889], [3.39, 1.492, 16.87], [5.382, 3.093, 22.857], [0.221, 9.392, 17.264], [1.893, 8.348, 22.836], [3.652, 8.297, 20.884], [0.129, 1.797, 22.471], [8.902, 5.741, 15.346], [3.643, 7.05, 22.472], [10.44, 6.85, 17.056], [8.889, 8.346, 22.849], [7.711, 7.996, 14.235], [1.889, 5.908, 22.895], [1.876, 3.095, 22.838], [5.388, 9.71, 21.368], [0.101, 8.024, 18.794], [8.885, 0.65, 22.897], [3.638, 0.325, 21.078], [5.393, 8.347, 22.847], [7.138, 2.774, 18.702], [5.424, 0.12, 17.464], [5.388, 4.459, 21.38], [0.182, 1.432, 17.083], [3.623, 2.875, 18.846], [0.095, 4.215, 17.242], [5.416, 5.516, 17.366], [5.38, 0.65, 22.895], [8.884, 4.171, 19.22], [3.903, 3.914, 17.036], [7.132, 1.796, 22.479], [5.321, 4.201, 19.194], [8.884, 9.709, 21.37], [3.001, 9.734, 11.817], [8.891, 5.903, 22.901], [3.642, 3.046, 20.891], [5.426, 9.459, 19.169], [3.64, 5.572, 21.087], [1.819, 0.172, 17.645], [7.149, 4.15, 17.26], [8.92, 1.685, 18.879], [7.162, 6.684, 17.198], [8.876, 3.093, 22.855], [7.13, 3.043, 20.894], [1.886, 9.714, 21.364], [0.361, 8.067, 14.126], [0.134, 5.571, 21.086], [3.55, 7.942, 18.749], [1.955, 4.165, 19.187], [0.139, 2.853, 18.738], [1.788, 6.962, 19.024], [5.354, 6.934, 18.91], [1.86, 9.474, 19.265], [8.847, 5.453, 17.508], [3.532, 6.547, 17.177], [0.132, 8.296, 20.887], [7.14, 7.05, 22.479], [9.523, 7.789, 15.39], [7.142, 8.294, 20.889], [1.91, 1.644, 19.007], [3.803, 7.921, 14.826], [10.225, 9.811, 13.442], [7.171, 9.88, 14.877], [1.743, 5.526, 17.67], [7.369, 8.337, 12.269], [5.432, 5.738, 15.299], [7.152, 1.315, 17.139], [10.321, 3.065, 14.867], [4.866, 2.633, 14.924], [2.26, 3.267, 15.034], [5.142, 10.423, 15.347], [4.897, 4.468, 13.911], [7.188, 6.04, 14.427], [7.076, 9.34, 17.118], [8.848, 9.471, 19.122]]}, "structure_after_r2SCAN": {"cell_angstrom": [10.5, 10.5, 28.0], "elements": "O O O O O O Si Si Si O O O Si O Si Si Si Si O O O O O Si O O O Si O O Si O O O Si O O O Si O O Si O O O O O Si Si O Si O O O O O Si O O Si O Si O Si Si Si O O Si O O O O Hf Hf O Hf Hf O O Hf O O O Hf O O O O O O O Hf O Hf O O O O O Hf Hf O O O Hf Hf Hf O Hf O Hf O O O Hf O Hf O O O O O Hf O O O O O Hf O O Hf O Hf O O O Hf O O Hf Hf O O Ba Mg Mg Mg Mg O O Ba O O O Mg Mg O O", "tags": "1100110000001101000110000111010110110110110000010000101110000101010101111222211212222121212221212122212221121111211212122121111222121111111122121111111111111111", "positions_angstrom": [[7.46, 6.676, 11.255], [3.01, 5.558, 10.443], [2.245, 6.961, 5.883], [9.739, 0.756, 5.096], [9.876, 1.284, 10.004], [7.778, 10.143, 9.412], [4.377, 3.445, 6.664], [8.325, 4.834, 6.445], [2.793, 5.748, 6.811], [3.972, 4.904, 6.032], [1.731, 2.239, 8.735], [9.006, 8.667, 5.424], [4.467, 9.189, 11.308], [5.421, 8.701, 12.482], [6.05, 4.673, 8.673], [9.247, 10.274, 10.206], [5.438, 9.182, 6.501], [8.047, 7.608, 6.221], [8.058, 1.578, 6.867], [0.362, 3.61, 10.387], [3.977, 7.967, 10.326], [2.16, 9.079, 7.634], [0.265, 2.458, 6.673], [9.608, 6.411, 8.456], [4.755, 3.789, 8.225], [6.905, 4.252, 10.017], [3.225, 5.747, 13.099], [2.432, 0.658, 12.393], [3.973, 8.956, 5.825], [8.792, 4.442, 11.865], [6.451, 1.424, 6.745], [0.073, 9.393, 9.7], [3.81, 1.391, 12.827], [10.213, 9.863, 7.304], [10.091, 4.846, 11.025], [0.766, 5.471, 12.026], [1.187, 9.284, 5.226], [5.486, 6.084, 9.255], [5.037, 1.384, 13.907], [9.506, 5.06, 7.557], [9.707, 5.983, 9.98], [2.334, 5.576, 11.866], [5.422, 9.258, 8.144], [1.712, 4.614, 7.283], [3.032, 2.526, 6.551], [6.487, 8.022, 6.094], [5.645, 2.652, 6.033], [4.004, 6.583, 9.555], [9.346, 2.083, 6.007], [3.34, 6.514, 8.124], [2.411, 8.58, 6.098], [6.914, 4.845, 7.292], [8.838, 10.272, 14.994], [8.411, 7.38, 7.83], [1.8, 1.514, 11.16], [8.942, 9.808, 11.72], [0.796, 2.086, 10.059], [0.404, 7.352, 8.227], [8.251, 6.157, 5.508], [1.647, 2.975, 7.305], [6.047, 0.08, 5.941], [3.149, 3.027, 15.492], [5.942, 1.275, 8.278], [7.272, 5.114, 11.44], [10.173, 9.781, 5.683], [6.164, 10.374, 9.106], [8.738, 3.546, 5.523], [5.275, 10.321, 10.443], [0.667, 8.96, 8.247], [6.527, 1.22, 13.434], [1.305, 0.451, 13.493], [6.375, 4.841, 12.749], [3.185, 9.634, 16.905], [1.53, 4.716, 20.995], [8.527, 4.709, 21.001], [-0.222, 0.574, 20.704], [-0.217, 7.299, 22.097], [6.796, 8.283, 18.376], [4.912, 1.895, 18.405], [6.781, 5.824, 20.716], [8.564, 0.421, 17.056], [6.781, 0.575, 20.71], [5.032, 6.155, 22.528], [-0.238, 3.296, 20.512], [3.279, 2.046, 22.096], [8.549, 7.146, 18.685], [1.528, 0.906, 22.514], [3.014, 1.699, 16.455], [5.027, 3.344, 22.481], [-0.13, 9.503, 16.834], [1.538, 8.599, 22.46], [3.297, 8.548, 20.508], [-0.226, 2.047, 22.096], [8.709, 5.937, 15.091], [3.288, 7.301, 22.096], [10.246, 6.96, 16.812], [8.534, 8.596, 22.474], [7.643, 8.171, 14.027], [1.534, 6.159, 22.52], [1.521, 3.346, 22.462], [5.033, 9.961, 20.992], [-0.193, 8.239, 18.467], [8.53, 0.901, 22.521], [3.282, 0.575, 20.702], [5.038, 8.597, 22.471], [6.775, 3.002, 18.337], [5.085, 0.349, 17.094], [5.033, 4.71, 21.004], [-0.178, 1.607, 16.734], [3.256, 3.111, 18.473], [-0.26, 4.373, 16.904], [5.072, 5.755, 17.054], [5.024, 0.901, 22.519], [8.529, 4.394, 18.87], [3.52, 4.14, 16.653], [6.777, 2.047, 22.103], [4.966, 4.436, 18.818], [8.529, 9.96, 20.994], [3.008, 9.704, 11.855], [8.536, 6.154, 22.525], [3.287, 3.296, 20.515], [5.091, 9.702, 18.79], [3.285, 5.823, 20.711], [1.465, 0.387, 17.223], [6.818, 4.371, 16.897], [8.56, 1.918, 18.518], [6.86, 6.905, 16.859], [8.52, 3.344, 22.479], [6.775, 3.294, 20.518], [1.531, 9.965, 20.988], [0.268, 8.252, 13.982], [-0.221, 5.822, 20.71], [3.223, 8.183, 18.4], [1.599, 4.39, 18.826], [-0.202, 3.034, 18.388], [1.491, 7.195, 18.763], [5.034, 7.187, 18.556], [1.48, 9.724, 18.865], [8.528, 5.664, 17.211], [3.18, 6.775, 16.863], [-0.223, 8.546, 20.511], [6.785, 7.301, 22.103], [9.384, 8.031, 15.209], [6.787, 8.545, 20.513], [1.577, 1.855, 18.601], [3.305, 8.153, 14.556], [10.109, 10.036, 13.365], [6.913, 10.024, 14.517], [1.397, 5.772, 17.37], [7.407, 8.378, 12.089], [5.156, 6.022, 15.04], [6.81, 1.547, 16.787], [9.923, 3.47, 14.542], [4.601, 2.859, 14.652], [1.95, 3.448, 14.577], [4.865, 10.647, 14.992], [4.767, 4.676, 13.741], [6.953, 6.332, 14.325], [6.758, 9.57, 16.731], [8.521, 9.714, 18.75]]}, "run_times": ["melt and quench of 2 cells with the learned potential PET-MAD, 64 runs (160 atoms): 1,922 to 4,741 s each on 4 vCPUs (AMD EPYC, Intel Xeon).", "r²SCAN relaxation, 128 runs (160 atoms): 96 to 1,049 s each on 16 vCPUs (AMD EPYC, Intel Xeon).", "HSE06 single point, 4 runs (160 atoms): 416 to 700 s each on 16 vCPUs (AMD EPYC, Intel Xeon)."]}